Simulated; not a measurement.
{"formula": "ScZrCoZn", "space_group": "F-43m", "property": "Bader charges", "method": {"name": "r²SCAN, with Bader's analysis of the density", "program": "our DFT code", "known_error": "In our tests on over 100 crystals, our DFT code's and VASP's mean charges of an element differed by 0.01 e in the median, and by about 0.3 e at most, in perchlorates, where our DFT code's match a calculation with all the electrons."}, "notes": ["A Bader charge is not an oxidation state: in a salt it's usually smaller, and in an alloy it also counts how the atoms share the space.", "Our own script averages the atoms' charges, and gives any maximum of the density on a bond between two like atoms of a non-metal or metalloid to those atoms.", "Electrons between the atoms, as in an electride, count as an atom's unless the density has a maximum there.", "The remaining notes are on the crystal's structure and ground state.", "r²SCAN puts the magnetic metals Cr, Fe and Co too low in energy beside many of their compounds, so one that has been made can seem unstable, most of all where that element is among its competing phases.", "r²SCAN can give a metal moments that are too large, or that the real one lacks, and can choose the wrong order."], "values": {"mean_charges_e": {"Sc": 1.47, "Zr": 1.22, "Co": -1.48, "Zn": -1.21}, "mean_basin_volumes_Å3": {"Sc": 11.2, "Zr": 16.1, "Co": 21.5, "Zn": 20.5}}, "structure": {"cell": {"a": 6.522}, "sites": [["Sc", "4a", 0, 0, 0], ["Zr", "4b", 0.5, 0.5, 0.5], ["Co", "4c", 0.25, 0.25, 0.25], ["Zn", "4d", 0.75, 0.75, 0.75]], "relaxed_in": "r²SCAN", "starting_structure": "a calculated one from the Alexandria database"}, "ground_state": {"method": "r²SCAN", "program": "our DFT code", "energy_above_hull_meV_per_atom": 55, "magnetic_order": "ferromagnetic"}, "run_times": {"this_property": ["Our DFT code, r²SCAN single point with Bader charges (4 atoms, 15×15×15 k-mesh, spin-polarised): 63 s on 4 vCPUs (Intel Xeon)."]}}